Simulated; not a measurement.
{"step": "Rh(hfac)(CO)2* + H* → Rh(CO)2* + Hhfac*", "covered_by": "H*, 18 in the cell, or 10.1 a nm²", "abbreviations": {"Hhfac": "hexafluoroacetylacetone (enol), C5H2O2F6", "hfac": "hexafluoroacetylacetonate, C5HO2F6"}, "face": "Rh(211)", "about": "Part of a network of reactions for the thermal atomic layer deposition of Rh on itself. The slab was cut from the crystal at rev-vdW-DF2's lattice (a = 3.811 Å), and is 8.4 Å thick, with its lowest 50% of atoms held. It has (111) terraces three atoms wide, between (100) steps. In rev-vdW-DF2's tests of this slab with Cl, CO and an adatom, a finer k-mesh than the energies' moved an energy of adsorption by up to 0.02 eV (1.3%), a wider cell (where the site was the same) by 0.006 eV (0.4%), and more held layers by 0.03 eV (1.7%), where the percentages are of those energies' mean size. The clean slab has no moment in rev-vdW-DF2, but r²SCAN+rVV10 has a magnetic state that is 2 meV an atom lower, which isn't used.", "method": "Plane-wave PAW DFT in our DFT code. rev-vdW-DF2 made the structures and vibrations, from starts that learned potentials proposed, and r²SCAN+rVV10, optB88-vdW and RPBE are single points on those structures. optB88-vdW is close kin to rev-vdW-DF2, so their agreement shows little. RPBE has no dispersion, so it binds large fragments too weakly, to the slab and to each other. A star marks what is adsorbed. Energies are electronic, with no zero-point energy unless they say so. PET-MAD ran with D3 dispersion. The slab is Rh120, with its lowest 60 atoms held, in a cell of 1.78 nm² by 27.5 Å, with a dipole correction. Its k-mesh is 2×2 shifted for structures and 2×2 shifted for energies, which are extrapolated from a Gaussian smearing of 0.2 eV. Each energy had a search for lower electronic states. rev-vdW-DF2's also tested for a magnet, and the other methods have spin only where it found one. In a bond or a structure the slab's atoms are marked (s) and the layer's (l), and z is from the slab's highest atom under the layer alone. Atoms count as bonded within 1.22 times the sum of their covalent radii plus 0.1 Å, and hollows of different stacking aren't told apart. Wavenumbers are with the slab held still, so by the reduced mass the stretch of a bond to one of its atoms is too low, by up to about half where that atom is much the lighter. The layer is held still too, so the stretch of a heavy atom's bond to one of its light atoms can be several times too low. The layer's copies are spectators, and whatever the equation names is added to them. Every structure has that same count, which stay whole on the slab but are arranged anew, and its energy is taken against the layer alone, as its own search arranged it, which needn't be the lowest way. What is added can squeeze the spectators into the rest of a small cell, which can cost more than on a wide face at this coverage. Only a metal atom that is added, bare or in a complex, may bond to spectators, and not if one of its ligands is their like. Any other bond to one counts as another species, and so as another step. Whether such a layer would form, or last at a process's temperature, isn't tested here. Each reactant and product is at its lowest found, in a cell of its own with the whole layer. But Rh(hfac)(CO)2* was sought by landing the free molecule, so a lower form may lie behind a barrier. A path may pass through such a form, and the values still count from the given one.", "the_layer_alone_in_rev-vdW-DF2": {"copies_by_their_bonds": {"H to 2 Rh": 10, "H to 3 Rh": 8}}, "search": "The learned potential PET-MAD began 32 scans, tried tops in 80 further arrangements of the spectators, and refined the lowest. Another search began from a low pose of Rh(hfac)(CO)2* that DFT had relaxed. DFT tried only the lowest few paths, and a lower one may exist. Moves between sites, of the spectators too, are taken to be faster than the step.", "known_errors": ["Against 15 barriers of small molecules on Ru, Rh, Ir and NiAl, derived from measurements (three are those of functionals that match molecular beams, one of them RPBE), the mean absolute error was 0.41 eV (46% of the mean size) in rev-vdW-DF2, 0.50 (55%) in r²SCAN+rVV10, 0.35 (39%) in optB88-vdW and 0.16 (18%) in RPBE. On average rev-vdW-DF2 put the 7 from the gas 0.56 eV (77%) too low, the 5 splittings on the surface 0.29 eV (31%) too low and the 3 recombinations 0.28 eV (22%) too high. In rev-vdW-DF2, 29 differences between them of over 0.2 eV (0.87 on average) were 58% off, and 86% had the right sign. So rev-vdW-DF2 missed our pass mark (0.2 eV and 25%, with differences under 50% off and 85% right in sign). RPBE met it. Trends between faces are barely tested. No measured case had a halogen, a precursor or a large ligand, or was on Mo or a silicide.", "In all 26 whole reactions that were checked against tabulated enthalpies (of metal halides, carbonyls and RuO₄), all four methods put the way from the gaseous precursor to the film too far uphill, by a mean 1.6 to 1.9 eV a molecule (47% to 57% of the mean size). Their spread doesn't show this error, and how it's shared among the steps is unknown.", "That check is of clean faces. Among spectators only two values were checked, water's binding among O on Ru and CO's barrier to burning among O on Rh (with 0.44 of a layer, against the measured 0.5), and the mean absolute error was 0.18 eV (20% of the mean size) in rev-vdW-DF2, 0.33 (37%) in r²SCAN+rVV10, 0.18 (21%) in optB88-vdW and 0.27 (30%) in RPBE. These are too few for a pass.", "A lower arrangement may exist. A fragment that is no step's reactant has seldom had such a start.", "Of 161 random states and tops on covered faces, a search twice as long from another seed found one lower by over 0.1 eV for 29 (18%), by 1.12 eV at most, and only a higher one for 25. It found one for 1 of the 2 that had none.", "In 14 random cases with no spin in the narrower cells, VASP's r²SCAN+rVV10 gave the saddles' heights over their two ends within 0.008 eV of this program's on average (1.0% of their mean size), and 0.04 eV at worst."], "outcome": "On the lowest proposed path DFT couldn't converge this step's saddle, so the barrier is only an estimate, which may be too high or too low. The top is no stationary point: DFT relaxed it with its reacting coordinates held where PET-MAD's path was highest, and with springs on any other bond within the adsorbate that was about to part. ", "in_rev-vdW-DF2": {"apart": {"Rh(hfac)(CO)2*": "Rh to 5 Rh; C to 1 Rh (×5); O to 1 Rh (×2)", "H*": "H to 2 Rh"}, "at_the_top": {"bonds_to_the_slab_Å": {"Rh1–Rh(s)": [2.67, 2.71, 2.72, 2.72, 2.73], "C2–Rh(s)": [1.96], "C4–Rh(s)": [1.96], "O6–Rh(s)": [2.06], "C7–Rh(s)": [2.18], "C8–Rh(s)": [2.24, 2.37], "C10–Rh(s)": [2.26], "H20–Rh(s)": [1.75]}, "own_bonds_Å": {"Rh1–C2": 2.05, "C2–O3": 1.17, "Rh1–C4": 2.04, "C4–O5": 1.17, "O6–C7": 1.32, "C7–C8": 1.47, "C8–C10": 1.49, "C10–O11": 1.28, "C10–C12": 1.55, "C12–F13": 1.35, "C12–F14": 1.35, "C12–F15": 1.36, "C7–C16": 1.54, "C16–F17": 1.35, "C16–F18": 1.35, "C16–F19": 1.35, "Rh1–H20": 2.0}, "bader_charge_e": -0.86, "bader_charges_e": {"Rh1": 0.28, "C2": 0.84, "O3": -1.05, "C4": 0.85, "O5": -1.04, "O6": -0.97, "C7": 0.64, "C8": -0.16, "C10": 0.77, "O11": -1.02, "C12": 1.76, "F13": -0.61, "F14": -0.63, "F15": -0.63, "C16": 1.77, "F17": -0.63, "F18": -0.63, "F19": -0.61}, "work_function_eV": {"the_layer_alone": 5.7, "with_it": 6.06}, "wavenumbers_cm-1": "696i 38 46 50 54 58 63 67 68 72 91 117 143 156 159 183 191 195 214 225 290 292 305 341 349 357 363 366 367 379 398 427 453 465 490 501 546 559 595 605 672 710 756 794 841 905 981 1037 1074 1087 1107 1117 1173 1209 1241 1314 1420 1826 1841 3052", "to_the_nearest_spectators_Å": ["F18–H(l) 2.61", "C10–H(l) 2.65", "F14–H(l) 2.84"]}}, "notes": ["Rh(hfac)(CO)2* is bound differently on the clean face (Rh to 5 Rh; C to 1 Rh (×4); O to 1 Rh), so the two faces' values are of unlike states.", "Some of the clean face's values are from a cell of another width.", "The clean face's top is no saddle."], "run_times": ["a search for a fragment's layers with the learned potential PET-MAD (162 atoms): 3,652 s on 16 vCPUs (AMD EPYC).", "anneals by molecular dynamics, and relaxations with a learned potential, and not DFT (138 atoms): 184 s on one shared H100.", "relaxations with a learned potential, and not DFT (138 atoms): 1 s on one shared H100.", "rev-vdW-DF2 relaxation of a slab in our DFT code, 4 runs (138 atoms): 109 to 447 s each on 16 vCPUs (AMD EPYC, Intel Xeon).", "rev-vdW-DF2 single point on a slab in our DFT code, with a search for lower electronic states, 4 runs (138 to 158 atoms): 159 to 1,341 s each on 16 vCPUs (AMD EPYC, Intel Xeon).", "a search for a fragment's poses with the learned potential PET-MAD (139 atoms): 3,197 s on 16 vCPUs (Intel Xeon).", "a search for a step's saddles with the learned potential PET-MAD, 3 runs (140 to 158 atoms): 4,499 to 9,478 s each on 16 vCPUs (AMD EPYC).", "a search for a fragment's poses among spectators with the learned potential PET-MAD (157 atoms): 2,618 s on 16 vCPUs (Intel Xeon).", "rev-vdW-DF2 search for a saddle and its ends in our DFT code, with the learned potential PET-MAD choosing the steps, 2 runs (158 atoms): 33,059 to 38,652 s each on 16 vCPUs (Intel Xeon).", "r²SCAN+rVV10 single point on a slab in our DFT code, with a search for lower electronic states, 2 runs (138 to 158 atoms): 227 to 500 s each on 16 vCPUs (AMD EPYC, Intel Xeon).", "optB88-vdW single point on a slab in our DFT code, with a search for lower electronic states, 2 runs (138 to 158 atoms): 158 to 239 s each on 16 vCPUs (Intel Xeon).", "RPBE single point on a slab in our DFT code, with a search for lower electronic states, 2 runs (138 to 158 atoms): 64 to 126 s each on 16 vCPUs (AMD EPYC, Intel Xeon).", "rev-vdW-DF2 force constants of an adsorbate by finite differences in our DFT code, 4 runs (158 atoms): 1,878 to 5,390 s each on 16 vCPUs (Intel Xeon)."]}